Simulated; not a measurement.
{"formula": "MoO3", "space_group": "Pc", "property": "electric field gradients and quadrupole couplings", "method": {"name": "r²SCAN+rVV10", "program": "dft", "known_error": "In our tests on 74 crystals, 83 quadrupole couplings of various elements lay typically 10% from the measured ones, and within 25% four times in five, though small ones can be far off."}, "notes": ["The gradients are for atoms at rest. Vzz is the tensor's principal value of largest size. A coupling is the size of eQVzz/h, for the isotope's tabulated quadrupole moment Q (Stone, IAEA, INDC(NDS)-0833, 2021). A site's number counts its element's sites in the structure's order.", "The remaining notes are on the crystal's structure and ground state.", "The gap in r²SCAN+rVV10 is typically 20 to 30% too narrow, by our tests."], "caution": "Some of these results are doubtful; see the notes after them.", "values": {"sites": {"Mo1": {"Vzz_1e21_V_per_m2": 5.77, "asymmetry": 0.37, "isotope": "95Mo", "quadrupole_coupling_size_MHz": 3.07, "highest_NQR_line_MHz": 0.897}, "Mo2": {"Vzz_1e21_V_per_m2": 5.1, "asymmetry": 0.06, "isotope": "95Mo", "quadrupole_coupling_size_MHz": 2.71, "highest_NQR_line_MHz": 0.814}, "O1": {"Vzz_1e21_V_per_m2": 4.02, "asymmetry": 0.06, "Vzz_axis": "at 34° to its shortest bond (to Mo)", "isotope": "17O", "quadrupole_coupling_size_MHz": 2.49, "highest_NQR_line_MHz": 0.746}, "O2": {"Vzz_1e21_V_per_m2": 2.29, "asymmetry": 0.82, "Vzz_axis": "at 13° to its shortest bond (to Mo)", "isotope": "17O", "quadrupole_coupling_size_MHz": 1.42, "highest_NQR_line_MHz": 0.387}, "O3": {"Vzz_1e21_V_per_m2": 2.87, "asymmetry": 0.81, "Vzz_axis": "at 28° to its shortest bond (to Mo)", "isotope": "17O", "quadrupole_coupling_size_MHz": 1.78, "highest_NQR_line_MHz": 0.485}, "O4": {"Vzz_1e21_V_per_m2": 3.09, "asymmetry": 0.76, "Vzz_axis": "at 29° to its shortest bond (to Mo)", "isotope": "17O", "quadrupole_coupling_size_MHz": 1.91, "highest_NQR_line_MHz": 0.526}, "O5": {"Vzz_1e21_V_per_m2": 3.17, "asymmetry": 0.65, "Vzz_axis": "at 30° to its shortest bond (to Mo)", "isotope": "17O", "quadrupole_coupling_size_MHz": 1.96, "highest_NQR_line_MHz": 0.55}, "O6": {"Vzz_1e21_V_per_m2": 2.89, "asymmetry": 0.86, "Vzz_axis": "at 26° to its shortest bond (to Mo)", "isotope": "17O", "quadrupole_coupling_size_MHz": 1.79, "highest_NQR_line_MHz": 0.483}}}, "structure": {"cell": {"a": 7.474, "b": 5.168, "c": 5.364, "beta": 90.73}, "sites": [["Mo", "2a", 0, 0.2684, 0], ["Mo", "2a", 0.4997, 0.2498, 0.0074], ["O", "2a", 0.0689, 0.452, 0.6666], ["O", "2a", -0.018, 0.0423, 0.2409], ["O", "2a", 0.2742, 0.1612, -0.0282], ["O", "2a", 0.5693, -0.0465, 0.7526], ["O", "2a", 0.4804, 0.548, 1.1624], ["O", "2a", 0.7732, 0.3379, 0.942]], "relaxed_in": "r²SCAN+rVV10", "starting_structure": "a calculated one from the Alexandria database"}, "ground_state": {"method": "r²SCAN+rVV10", "program": "dft", "energy_above_hull_meV_per_atom": 17, "magnetic_order": "none"}, "notes_on_the_results": {"notes": ["By Löwdin's projections, O1's p orbital along the axis of Vzz holds 1.53 electrons, and the two across it 1.63 each on average; O4's p orbital along the axis of Vzz holds 1.54 electrons, and the two across it 1.61 each on average; O5's p orbital along the axis of Vzz holds 1.54 electrons, and the two across it 1.61 each on average. These counts move charge from anions to cations, so they compare only between sites with like neighbours, and to about 0.03 electron. In our tests an imbalance of under 0.2 electron followed the gradient poorly.", "Where the asymmetry is near 1, Vzz's sign and axis say little.", "The remaining notes are on the crystal's structure and ground state.", "The crystal's relaxation moved far from the starting structure.", "The crystal's strongest bonds, judged by their lengths, formed layers before its relaxation, and now form a three-dimensional network.", "The crystal lies 17 meV per atom above another structure of this formula, in space group P2_1/c."]}, "run_times": {"this_property": ["r²SCAN+rVV10 single point with electric field gradients (16 atoms, 200 k-points): 20 s on 16 vCPUs (AMD EPYC).", "r²SCAN+rVV10 single point (16 atoms, 200 k-points): 20 s on 16 vCPUs (AMD EPYC).", "Together these used 11 vCPU-minutes."]}}